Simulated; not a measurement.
{"title": "A matched pair for the selective deposition of Mo: Mo(cht)(CO)₃, with pyridine as the inhibitor, on TiN(100) and on SiO₂", "precursor": "Mo(cht)(CO)₃ [tricarbonyl(cycloheptatriene)molybdenum]", "inhibitor": "pyridine", "co-reactant": "H₂ [hydrogen]", "series": ["Selective deposition: each precursor, after pyridine, on two surfaces. The first is bare TiN(100), and the second is amorphous SiO₂ with 4.1 OH per nm²", "Selective deposition: Mo(cht)(CO)₃ [tricarbonyl(cycloheptatriene)molybdenum], after each inhibitor, on two surfaces. The first is bare TiN(100), and the second is amorphous SiO₂ with 4.1 OH per nm²"], "method": "Plane-wave PAW DFT, on periodic slabs. Learned potentials quenched any glass and proposed the poses and paths, and r²SCAN+rVV10 refined the lowest, so it gives the structures, bond lengths and charges. The other functionals' energies are single points on those structures, with hybrids only where the slab has a gap. A lower pose or path may exist, and only a few sorts of first reaction were searched. On a layer those were up to three sorts at what is left of the surface, and one attack on the inhibitor.", "known_errors": "Such calculations failed our test of whether they predict a measured selectivity. A kinetic rule, which we fixed beforehand, turned their energies into a call of growth on one surface, on the other, or with no selectivity. It was right for 22 of 50 published cases (44%), where always saying “no selectivity” is right for 25. Of the 25 selective cases it got 6 and had 3 backwards, and it called 9 of the other 25 selective. Where all the functionals agreed it was right for 19 of 38. On 24 further cases it got 11, as does that same guess. This tests the slabs, the energies and that rule together, and says nothing of any one energy's accuracy. The simpler comparisons of rates that are given here weren't tested themselves, and neither they nor the methods' agreement should be read as a forecast of whether or where a film grows. Each surface is one small, ideal patch, which is taken to stay as it is. A rate is that of the most reactive site that was found, however scarce, so a face with few such sites can seem as reactive as one with many. Steps, grain boundaries, dirt, later reactions, the precursor's decomposition in the gas and the growth of nuclei are left out, so a ratio of first steps' rates isn't a film's selectivity. This method's transition states missed our check against measurements: r²SCAN+rVV10 put 18 of 19, mostly of small molecules on silicon and metals, lower against the gas than experiments do, and was off by 0.38 eV on average (76% of their mean size, or 3.7 decades in a rate at 250 °C), and rev-vdW-DF2 by 0.30 eV (59%). A second check judged r²SCAN+rVV10's mean errors by pass marks that we fixed beforehand. Its measurements are mostly of small molecules, and its desorptions mostly of weakly bound ones, near 200 K. The 55 free-energy barriers to desorption from metals were 22% off, mostly too high, which passes, but is no better than guessing one value for all (rev-vdW-DF2 was 30% off, mostly too low, and misses). Without Au and Ag r²SCAN+rVV10's error is 32%, which would miss. The 31 on bare oxides and graphite were 18% off, which passes (rev-vdW-DF2 was 29% off, and misses). The 20 prefactors of desorption were 1.5 decades off, mostly too high, which only just passes, but is no better than guessing one value for all. The 16 free-energy barriers to a first reaction on metals were 26% off, mostly too low, which misses (rev-vdW-DF2 was 26% off, mostly too low, and misses). The 14 free-energy barriers to a layer's decomposition on metals were 51% off, mostly too high, which misses, and is no better than guessing one value for all (rev-vdW-DF2 was 50% off, and misses). The worst was four times too high, in a perfect layer that left its fragments no free site, and 3 more layers gave no value. The 10 chances that a precursor reacts at a collision were 4.2 decades off, too high in 8, which misses, and is no better than guessing one value for all (rev-vdW-DF2 was 4.0 decades off, too high in 8, and misses). About half of those references are our estimates from the dose that saturates a face, whereas the calculation is for its best site. The 12 chances that H₂ or CH₄ reacts at a collision with a metal were 1.6 decades off, too high in 12, which passes (rev-vdW-DF2 was 1.0 decades off, too high in 10, and passes). The 43 full layers' densities were 27% off, which misses. On metals the outcome was right for 42 of 43 molecules that react on heating, and 18 of 27 that leave whole, which misses. Another 5 of its slowest cases hadn't ended. No rate was checked for a precursor of Mo, Ru or Hf, on a native oxide, or for any precursor on a layer. The SiO₂ slab isn't in its lowest form. The values here count from the slab as it was prepared, unless they say otherwise.", "definitions": "Energies are electronic ones, in eV, with no zero-point term. A binding energy, a top and a reaction energy count from the surface and the molecule apart, and are negative where they lie lower. A reaction's top is its highest saddle, or what stands in for one, and its products may lie higher still. Its barrier is that top above the whole molecule's bound state, as it's given. No barrier was searched between that state and the gas or a path's start, so the desorption barrier is taken as the binding's size. A reaction's values are those of the site where its path was followed, and its product may lie lower at another. A table of the fastest reaction's rates takes each method's own fastest at each temperature. But on a layer each reaction's way in from the gas was followed too, and gives the top where it's the harder step. A layer's loss counts from the intact layer, with any co-reactant apart. It's that of one of the better-held molecules, so a weaker one may go sooner, and the last ones later. A method that has no value for it is given r²SCAN+rVV10's in the fates. Those and the uptakes are a freshly dosed layer's, before any co-reactant. A star marks what is bound to the surface, and ·H a molecule or ligand that has taken up a hydrogen.", "rates": {"about": "Rates are by transition-state theory, from each named method's energies on r²SCAN+rVV10's structures, with a value for each temperature. The spread is the range of the methods' logarithms. rev-vdW-DF2 and optB88-vdW are close kin, so their agreement shows little. Gases are ideal, with their translation, rigid rotation, symmetry number and spin. Calculated vibrations are r²SCAN+rVV10's harmonic ones, of the whole molecule and of the surface's light atoms that it engages. A small imaginary one counts as real, and any under 50 cm⁻¹ is raised to that. Estimated vibrations come from a rule of ours, which turns a gas's rigid motions into soft vibrations and is fitted to calculated ones, so their prefactors are only typical ones. On 919 calculated states, most of them outside that fit, it misses the free energy's thermal part by 12% on average (about 13-fold in a rate at 280 °C), and by far more with bulky ligands, so it's shifted to match a like calculated state where there is one. For a bulky precursor that is bonded or reacting on an insulator's layer, that shift instead comes from fits of ours to how tightly its structure is held, made on about 4,000 calculated states. With each face left out in turn, they miss those states' thermal part by 5% on average (about threefold in a rate at 250 °C). They're less sure in the most crowded states, and at a top that is no saddle. On a conductor's layer the same fits are used, and are less sure, since they were made on insulators. They're corrected there by half of their mean miss on the clean face, for that precursor or else for others. Every site is taken to cover 0.2 nm², to match the calculated one, to ignore its neighbours and to trap each molecule that strikes it while it's empty. Desorption follows from that by detailed balance. “At once” marks a constant over kT/h, about 10¹³ s⁻¹, where this theory fails and no spread is given. A reaction's rate is how fast an unreacted site is converted for good, if that were its only reaction. A product can fall back until its by-product leaves, or until a further step uses it up, which is assumed to take a second. Only the time that a site spends unreacted is counted, so a rate can exceed that step's. A layer's group that leaves as a molecule counts as lost only once it's in the gas. An H atom that splits off an arriving molecule on a metal is assumed not to return. The rate includes the wait for a molecule, so it can't exceed the collisions, and methods that all reach that limit may still differ on the barrier. Tunnelling, other conformers and a weakly bound molecule's free gliding are left out, so the spread isn't the whole error. These are single steps on an ideal face, and not rates of growth.", "celsius": [150, 250, 350], "pressures_Pa": {"precursor": 10, "inhibitor": 100, "co-reactant": 100}}, "surfaces": {"TiN(100)": {"is": "bare TiN(100)", "work_function_eV": {"r²SCAN+rVV10": 2.79}}, "SiO₂": {"is": "amorphous SiO₂ with 4.1 OH per nm²", "note": "This is one patch of 1.5 nm² of one glass, whose sites differ from each other and from other patches'. It has strained small rings, and hollows about 5 Å deep.", "slab's_band_edges_from_the_vacuum_eV": {"r²SCAN+rVV10": {"highest_filled": -8.15, "lowest_empty": -1.93}, "HSE06-D3(BJ)": {"highest_filled": -9.09, "lowest_empty": -1.75}}}}, "precursor_on_the_clean_surfaces": {"TiN(100)": {"cell": "1.16 nm², 104 atoms before the gas, 3×3 k-points and 540 eV", "doubts": ["Some of these results are doubtful; see the notes after them."], "whole_molecule": {"held_by": "1 bond between its Mo and the face's N and 3 bonds between its C and the face's Ti", "shortest_distances_Å": {"its Mo to the face's N": 2.1, "its C to the face's Ti": 2.57}, "its_most_stretched_bond": "Mo–C, by 92%", "bader_charge_of_the_bound_molecule_e": -1.02, "binding_energy_eV": {"r²SCAN+rVV10": -2.32, "rev-vdW-DF2": -1.86, "optB88-vdW": -2.1, "spread": "0.46 eV (20%)"}, "vibrations": "calculated", "desorption": {"log10_prefactor_per_second_at_250_C": 19.4, "log10_rate_constant_per_second": {"r²SCAN+rVV10": [-7.8, -2.6, 0.9], "rev-vdW-DF2": [-2.3, 1.9, 4.7], "optB88-vdW": [-5.2, -0.4, 2.7], "spread": [5.5, 4.5, 3.8]}}}, "fastest_reaction_by_r²SCAN+rVV10_at_250_C": {"equation": "Mo(cht)(CO)₃ → Mo(cht)(CO)₂* + CO*", "doubts": ["Its top is the highest structure on the lowest way through all that DFT's search calculated, and may be no true saddle.", "Some of these results are doubtful; see the notes after them."], "sort": "scission of its Mo–CO bond", "lengths_at_its_top_Å": {"Mo–C, parting": 2.22}, "bader_charge_of_the_gas's_atoms_at_its_end_e": -1.18, "barrier_eV": {"r²SCAN+rVV10": 0.69, "rev-vdW-DF2": 0.59, "optB88-vdW": 0.6, "spread": "0.10 eV (14%)"}, "top_eV": {"r²SCAN+rVV10": -1.63, "rev-vdW-DF2": -1.27, "optB88-vdW": -1.5, "spread": "0.36 eV (22%)"}, "reaction_energy_eV": {"r²SCAN+rVV10": -2.63, "rev-vdW-DF2": -2.12, "optB88-vdW": -2.36, "spread": "0.51 eV (19%)"}, "vibrations": "calculated", "log10_prefactor_per_second_at_250_C": 13.5, "notes_on_the_results": {"doubts": ["An approximate top stands in for its transition state, so its rate is rough. By r²SCAN+rVV10 at 250 °C its product mostly falls back, so its rate rests on the assumed further step, and would be higher if that is quicker.", "Its reaction energy is that of a lower form of the product, to which no way was calculated."]}}, "other_reactions": [{"equation": "Mo(cht)(CO)₃ → MoC₁₀H₈O₃*, with new covalent bonds", "r²SCAN+rVV10": {"reaction_energy_eV": -1.68}, "notes_on_the_results": {"doubts": ["At 250 °C its product mostly falls back."]}}, {"equation": "Mo(cht)(CO)₃ → C₁₀H₇MoO₃* + H*, by C–H scission, on the face's metal atoms", "r²SCAN+rVV10": {"reaction_energy_eV": -1.13}}, {"equation": "Mo(cht)(CO)₃ → C₁₀H₇MoO₃* + H*, by C–H scission, with the H going to the face's N", "doubts": ["Some of these results are doubtful; see the notes after them."], "r²SCAN+rVV10": {"reaction_energy_eV": -0.84}, "notes_on_the_results": {"doubts": ["At 250 °C its product mostly falls back.", "Its reaction energy is that of a lower form of the product, to which no way was calculated."]}}], "notes_on_the_results": {"doubts": ["The bound molecule has a bond far longer than in the gas (Mo–C, by 92%), so it's only loosely called whole. Its binding, and the barriers that count from it, are those of a molecule that has already opened or partly come apart."]}}, "SiO₂": {"cell": "1.45 nm², 101 atoms before the gas, 1×1 k-points and 540 eV", "doubts": ["The loss of its triene wasn't among the sorts that were searched, and might be faster than any that is given."], "whole_molecule": {"held_by": "2 hydrogen bonds between its O and the face's H", "shortest_distances_Å": {"its O to the face's H": 1.8}, "its_most_stretched_bond": "Mo–C, by 3%", "bader_charge_of_the_bound_molecule_e": 0.03, "binding_energy_eV": {"r²SCAN+rVV10": -1.15, "rev-vdW-DF2": -1.04, "optB88-vdW": -1.39, "HSE06-D3(BJ)": -1.27, "ωB97M-V": -1.16, "spread": "0.35 eV (30%)"}, "vibrations": "calculated", "desorption": {"log10_prefactor_per_second_at_250_C": 19.2, "log10_rate_constant_per_second": {"r²SCAN+rVV10": [6.8, 9.2, 10.8], "rev-vdW-DF2": [8.1, 10.3, 11.7], "optB88-vdW": [4.0, 6.9, 8.8], "HSE06-D3(BJ)": [5.3, 8.0, 9.8], "ωB97M-V": [6.7, 9.1, 10.7], "spread": [4.1, 3.4, 2.9]}}}, "fastest_reaction_by_r²SCAN+rVV10_at_250_C": {"equation": "O–H* + Mo(cht)(CO)₃ → O–Mo(CO)₃(cht·H)*", "doubts": ["Some of these results are doubtful; see the notes after them."], "sort": "addition of the face's O–H to its cht ligand and its Mo", "lengths_at_its_top_Å": {"O–H, parting": 1.39, "H–C, forming": 1.4, "Mo–O, forming": 3.32}, "bader_charge_of_the_gas's_atoms_at_its_end_e": 0.75, "barrier_eV": {"r²SCAN+rVV10": 1.2, "rev-vdW-DF2": 1.09, "optB88-vdW": 1.13, "HSE06-D3(BJ)": 1.25, "ωB97M-V": 1.19, "spread": "0.16 eV (13%)"}, "top_eV": {"r²SCAN+rVV10": 0.05, "rev-vdW-DF2": 0.05, "optB88-vdW": -0.26, "HSE06-D3(BJ)": -0.03, "ωB97M-V": 0.03, "spread": "0.31 eV"}, "reaction_energy_eV": {"r²SCAN+rVV10": -1.12, "rev-vdW-DF2": -1.01, "optB88-vdW": -1.33, "HSE06-D3(BJ)": -1.15, "ωB97M-V": -1.28, "spread": "0.32 eV (29%)"}, "vibrations": "calculated", "log10_prefactor_per_second_at_250_C": 13.8, "notes_on_the_results": {"doubts": ["By r²SCAN+rVV10 at 250 °C its product mostly falls back, so its rate rests on the assumed further step, and would be higher if that is quicker.", "A path with a saddle 0.14 eV lower was passed over, for its poorer product or its other stages."]}}, "other_reactions": [{"equation": "Mo(cht)(CO)₃ → Mo(cht)(CO)₂* + CO", "r²SCAN+rVV10": {"reaction_energy_with_the_by_product_in_the_gas_eV": 0.73}}]}}, "inhibitor_on_the_clean_surfaces": {"TiN(100)": {"cell": "1.16 nm², 104 atoms before the gas, 3×3 k-points and 510 eV", "whole_molecule": {"held_by": "1 bond between its N and the face's Ti and 1 bond between its C and the face's Ti", "shortest_distances_Å": {"its N to the face's Ti": 2.06, "its C to the face's Ti": 2.26}, "its_most_stretched_bond": "C–C, by 6%", "bader_charge_of_the_bound_molecule_e": -1.06, "binding_energy_eV": {"r²SCAN+rVV10": -1.34, "rev-vdW-DF2": -0.94, "optB88-vdW": -1.07, "spread": "0.40 eV (30%)"}, "vibrations": "calculated", "desorption": {"log10_prefactor_per_second_at_250_C": 18.2, "log10_rate_constant_per_second": {"r²SCAN+rVV10": [2.6, 5.6, 7.6], "rev-vdW-DF2": [7.4, 9.5, 10.9], "optB88-vdW": [5.8, 8.2, 9.8], "spread": [4.8, 3.9, 3.3]}}}, "fastest_reaction_by_r²SCAN+rVV10_at_250_C": {"equation": "pyridine → C₅H₄N* + H*, by C–H scission, on the face's metal atoms", "doubts": ["Some of these results are doubtful; see the notes after them."], "sort": "scission of one of its C–H bonds on the face's metal atoms", "lengths_at_its_top_Å": {"C–H, parting": 1.75}, "bader_charge_of_the_gas's_atoms_at_its_end_e": -1.12, "barrier_eV": {"r²SCAN+rVV10": 1.31, "rev-vdW-DF2": 1.15, "optB88-vdW": 1.15, "spread": "0.16 eV (12%)"}, "top_eV": {"r²SCAN+rVV10": -0.03, "rev-vdW-DF2": 0.21, "optB88-vdW": 0.08, "spread": "0.24 eV"}, "reaction_energy_eV": {"r²SCAN+rVV10": -0.69, "rev-vdW-DF2": -0.35, "optB88-vdW": -0.56, "spread": "0.34 eV (49%)"}, "vibrations": "calculated", "log10_prefactor_per_second_at_250_C": 14.2, "notes_on_the_results": {"doubts": ["By r²SCAN+rVV10 at 250 °C its H could return within a second, so its rate holds only if that H is carried off."]}}, "log10_rate_of_the_fastest_reaction_per_site_per_second": {"r²SCAN+rVV10": [-0.3, 2.1, 2.1], "rev-vdW-DF2": [-0.3, 0.0, 0.2], "optB88-vdW": [1.2, 1.3, 1.3], "spread": [1.5, 2.1, 1.9]}, "other_reactions": [{"equation": "pyridine → C₅H₄N* + H*, by C–H scission, with the H going to the face's N", "r²SCAN+rVV10": {"reaction_energy_eV": -0.17}, "notes_on_the_results": {"doubts": ["At 250 °C its product mostly falls back."]}}]}, "SiO₂": {"cell": "1.45 nm², 101 atoms before the gas, 1×1 k-points and 540 eV", "whole_molecule": {"held_by": "1 hydrogen bond between its N and the face's H", "shortest_distances_Å": {"its N to the face's H": 1.55}, "bader_charge_of_the_bound_molecule_e": 0.1, "binding_energy_eV": {"r²SCAN+rVV10": -1.17, "rev-vdW-DF2": -1.15, "optB88-vdW": -1.32, "HSE06-D3(BJ)": -1.28, "ωB97M-V": -1.12, "spread": "0.20 eV (17%)"}, "vibrations": "calculated", "desorption": {"log10_prefactor_per_second_at_250_C": 16.7, "log10_rate_constant_per_second": {"r²SCAN+rVV10": [3.8, 6.3, 7.9], "rev-vdW-DF2": [4.1, 6.5, 8.1], "optB88-vdW": [2.1, 4.9, 6.8], "HSE06-D3(BJ)": [2.5, 5.3, 7.1], "ωB97M-V": [4.4, 6.7, 8.3], "spread": [2.3, 1.8, 1.5]}}}, "reactions": "None was found, of the sorts that are searched."}}, "inhibitor_layers": {"TiN(100)": {"form": "a layer of C₅H₄N from pyridine, held by C–Ti and N–Ti bonds (pyridine → C₅H₄N* + ½ H₂)", "doubts": ["Some of these results are doubtful; see the notes after them."], "molecules_in_the_cell": 8, "molecules_per_nm2": 4.5, "height_Å": 5.4, "bonds_to_the_face": {"C–Ti": {"for_each_molecule": 1.0, "mean_Å": 2.22}, "N–Ti": {"for_each_molecule": 1.0, "mean_Å": 2.19}}, "share_of_the_face_hidden_from_above": 0.89, "widest_opening_from_above_Å": 1.6, "widest_opening_with_one_missing_Å": 2.1, "energy_of_adding_the_first_eV": {"r²SCAN+rVV10": -0.8, "rev-vdW-DF2": -0.61, "optB88-vdW": -0.74, "spread": "0.19 eV (24%)"}, "loss_by_H₂": {"equation": "C₅H₄N* + H₂ → pyridine + H*", "top_eV": {"r²SCAN+rVV10": 0.47, "rev-vdW-DF2": 0.5, "optB88-vdW": 0.54, "spread": "0.07 eV (15%)"}, "reaction_energy_with_the_by_product_in_the_gas_eV": {"r²SCAN+rVV10": 0.79, "rev-vdW-DF2": 0.69, "optB88-vdW": 0.88, "spread": "0.19 eV (24%)"}, "vibrations": "calculated", "log10_rate_per_molecule_per_second": {"r²SCAN+rVV10": [-2.2, -1.1, -0.3], "rev-vdW-DF2": [-2.5, -1.3, -0.6], "optB88-vdW": [-3.0, -1.7, -0.9], "spread": [0.8, 0.6, 0.6]}}, "notes_on_the_results": {"doubts": ["The program warned of the cell with 1 molecule (density in vacuum).", "The program warned of the cell with 2 molecules (density in vacuum).", "The program warned of the cell with 3 molecules (density in vacuum).", "The program warned of the cell with 4 molecules (density in vacuum).", "The program warned of the cell with 5 molecules (density in vacuum).", "The program warned of the cell with 6 molecules (density in vacuum).", "The program warned of the cell with 7 molecules (density in vacuum).", "The program warned of the cell with 8 molecules (density in vacuum).", "The program warned of the cell with 9 molecules (density in vacuum).", "The program warned of the layer with a hole (density in vacuum)."]}}, "SiO₂": {"form": "a layer of whole pyridine molecules (pyridine → pyridine*)", "doubts": ["Some of these results are doubtful; see the notes after them."], "molecules_in_the_cell": 3, "molecules_per_nm2": 2.1, "height_Å": 2.8, "hydrogen_bonds": {"the face's O–H to its N": {"for_each_molecule": 1.0, "mean_Å": 1.63}}, "share_of_the_face_hidden_from_above": 0.55, "widest_opening_from_above_Å": 5.6, "widest_opening_with_one_missing_Å": 5.7, "face's_protons_left_in_the_cell": {"O–H": 6}, "energy_of_adding_the_first_eV": {"r²SCAN+rVV10": -1.17, "rev-vdW-DF2": -1.15, "optB88-vdW": -1.32, "HSE06-D3(BJ)": -1.28, "ωB97M-V": -1.12, "spread": "0.20 eV (17%)"}, "notes_on_the_results": {"doubts": ["By r²SCAN+rVV10 this form wouldn't be taken up in 100 s at 100 Pa and then stay for a second, between 100 and 300 °C, so the layer may not form.", "The layer that we call full hides 55% of the face, not counting the face's own groups, and has an opening 5.6 Å wide. One more molecule can be added, and only our criterion on its energy stops the layer there."]}}}, "precursor_on_a_full_layer": {"TiN(100)": {"cell": "1.78 nm², with 240 atoms in the slab and its layer, 2×2 k-points and a cutoff of 540 eV", "not_searched": ["The clean face's reaction Mo(cht)(CO)₃ → C₁₀H₇MoO₃* + H*, by C–H scission, with the H going to the face's N wasn't searched here.", "The clean face's reaction Mo(cht)(CO)₃ → MoC₁₀H₈O₃*, with new covalent bonds wasn't searched here."], "whole_molecule": {"held_by": "no bond or hydrogen bond, going by distances", "shortest_distances_Å": {"its O to an inhibitor's H": 2.52}, "height_of_its_Mo_above_the_undisturbed_layer's_highest_heavy_atom_Å": 3.3, "bader_charge_of_the_bound_molecule_e": -0.28, "binding_energy_eV": {"r²SCAN+rVV10": -0.61, "rev-vdW-DF2": -0.49, "optB88-vdW": -0.73, "spread": "0.24 eV (39%)"}, "vibrations": "estimated", "desorption": {"log10_rate_constant_per_second": {"r²SCAN+rVV10": [12.0, "at once", "at once"], "rev-vdW-DF2": ["at once", "at once", "at once"], "optB88-vdW": [10.5, 12.0, 12.9]}}}, "fastest_reaction_by_r²SCAN+rVV10_at_250_C": {"equation": "Mo(cht)(CO)₃ → C₁₀H₇MoO₃* + H*, by C–H scission, with the H going to an inhibitor's C", "doubts": ["Its way in between the inhibitors wasn't followed all the way from the gas, and may have a higher point.", "Some of these results are doubtful; see the notes after them."], "sort": "scission of one of its C–H bonds at an inhibitor's C", "lengths_at_its_top_Å": {"C–H, parting": 1.43}, "barrier_eV": {"r²SCAN+rVV10": 3.12, "rev-vdW-DF2": 3.28, "optB88-vdW": 3.27, "spread": "0.16 eV (5%)"}, "reaction_energy_eV": {"r²SCAN+rVV10": 1.02, "rev-vdW-DF2": 1.28, "optB88-vdW": 0.92, "spread": "0.36 eV (35%)"}, "vibrations": "estimated", "log10_prefactor_per_second_at_250_C": 10.6, "notes_on_the_results": {"doubts": ["Other bonds changed too, or an inhibitor was pushed up, and the energies include that."]}}, "log10_rate_of_the_fastest_reaction_per_site_per_second": {"r²SCAN+rVV10": [-32.5, -27.0, -24.1], "rev-vdW-DF2": [-35.8, -29.6, -26.2], "optB88-vdW": [-32.8, -27.3, -23.6], "spread": [3.3, 2.6, 2.6]}}, "SiO₂": "It wasn't calculated, since this layer isn't shown to stay at any of these temperatures, by any of the methods."}, "precursor_on_a_layer_with_one_molecule_missing": {"TiN(100)": {"cell": "1.78 nm², with 230 atoms in the slab and its layer, 2×2 k-points and a cutoff of 540 eV", "not_searched": ["The clean face's reaction Mo(cht)(CO)₃ → C₁₀H₇MoO₃* + H*, by C–H scission, with the H going to the face's N wasn't searched here.", "The clean face's reaction Mo(cht)(CO)₃ → MoC₁₀H₈O₃*, with new covalent bonds wasn't searched here."], "whole_molecule": {"held_by": "no bond or hydrogen bond, going by distances", "shortest_distances_Å": {"its H to an inhibitor's H": 2.11}, "height_of_its_Mo_above_the_undisturbed_layer's_highest_heavy_atom_Å": 3.1, "bader_charge_of_the_bound_molecule_e": -0.28, "binding_energy_eV": {"r²SCAN+rVV10": -0.62, "rev-vdW-DF2": -0.51, "optB88-vdW": -0.75, "spread": "0.24 eV (39%)"}, "vibrations": "estimated", "desorption": {"log10_rate_constant_per_second": {"r²SCAN+rVV10": [11.9, "at once", "at once"], "rev-vdW-DF2": ["at once", "at once", "at once"], "optB88-vdW": [10.4, 11.8, 12.8]}}}, "fastest_reaction_by_r²SCAN+rVV10_at_250_C": {"equation": "Mo(cht)(CO)₃ → Mo(cht)(CO)₂* + CO*, and then CO leaves to the gas", "doubts": ["Some of these results are doubtful; see the notes after them."], "sort": "scission of its Mo–CO bond", "lengths_at_its_top_Å": {"Mo–C, parting": 2.73}, "barrier_eV": {"r²SCAN+rVV10": 1.78, "rev-vdW-DF2": 1.99, "optB88-vdW": 1.84, "spread": "0.21 eV (12%)"}, "reaction_energy_with_the_by_product_in_the_gas_eV": {"r²SCAN+rVV10": 0.56, "rev-vdW-DF2": 0.88, "optB88-vdW": 0.56, "spread": "0.32 eV (57%)"}, "desorption_barrier_of_the_by_product_eV": "The products lie under 0.1 eV higher apart than where the path ended, which may be a strained state.", "vibrations": "estimated", "log10_prefactor_per_second_at_250_C": 11.6, "notes_on_the_results": {"doubts": ["Its saddle wasn't followed down to the reactants and the products."]}}, "log10_rate_of_the_fastest_reaction_per_site_per_second": {"r²SCAN+rVV10": [-16.6, -13.9, -12.1], "rev-vdW-DF2": [-20.4, -17.0, -14.7], "optB88-vdW": [-15.8, -13.3, -11.5], "spread": [4.6, 3.7, 3.2]}, "other_reactions": [{"equation": "Mo(cht)(CO)₃ → C₁₀H₇MoO₃* + H*, by C–H scission, on the face's metal atoms", "doubts": ["Some of these results are doubtful; see the notes after them."], "r²SCAN+rVV10": {"reaction_energy_eV": 0.39}, "notes_on_the_results": {"doubts": ["Its product has a MoC₁₀H₇O₃ with no bond to the face or the layer. Whether that would stay wasn't calculated."]}}, {"equation": "[C₅H₄N]* + Mo(cht)(CO)₃ → [C₅H₄N]Mo(cht)(CO)₂* + CO, where the inhibitor's group is in square brackets", "r²SCAN+rVV10": {"reaction_energy_with_the_by_product_in_the_gas_eV": 1.86}, "notes_on_the_results": {"doubts": ["In DFT its products didn't keep the equation's bonds while they lay together on the surface, so only their energy apart is given."]}}]}, "SiO₂": "It wasn't calculated, since this layer isn't shown to stay at any of these temperatures, by any of the methods."}, "comparison": {"about": "These are calculated steps on ideal slabs, and no forecast of whether or where a film grows, even where the methods agree. A rule that we built on such steps called 22 of 50 published cases of selective deposition rightly (44%), where always saying “no selectivity” gets 25. What follows comes from the same states as the rates above. The precursor's uptake is how often an empty site gains it for at least a second. Where the bound molecule stays that long, every collision is assumed to count, less any that a calculated saddle before that state turns back. Otherwise it's the collisions times the chance of its likeliest reaction that leaves its central atom there. It has a range where a product can fall back or carry that atom off, or where the whole molecule, if it ignored its neighbours, would fill most sites but leaves within a second, as the further step that uses that state up takes a second or no time. Where r²SCAN+rVV10 has a by-product leave within that second, its calculated exit is the further step, and gives no range. By our own criterion the inhibitor stays where a lone molecule takes the layer's form within 100 s at 100 Pa, and then can't return to the gas within a second. A form that loses an H to a metal, or an acidic one to a bare metallic nitride's N or a metal's adsorbed O (whose hop to the metal is assumed), stays instead unless it's over 0.2 eV uphill in free energy, with that H adsorbed or gone as H₂ at 0.1 Pa, and always where we lack the H's energy. The layer is then taken to be complete, unless heat removes one of its molecules, or takes one over the top of a scission on a metal (other than a β hydrogen's), within a second, which may only thin it, and the precursor then has no rate. Nor has it where a form that wouldn't last crosses such a top, or loses one of two fragments other than H, sooner than it returns to the gas. Otherwise, where no form stays the surface is taken to be clean, though a few molecules may still break there, and where only another form does, whose layer wasn't calculated, the precursor has no rate. A layer is full by our own cut-off on what a further molecule gains, and a missing molecule's site is as it was before the inhibitor came. Further bonds, cross-links and reactions of a molecule's leftover ligands are left out, and only a few sorts of loss were searched. A form that has given off a by-product is assumed not to return, though on a hydroxylated oxide it might, by taking a neighbouring OH's proton.", "the_inhibitor's_fate": {"TiN(100)": {"note": "These leave out its decomposition, which has no calculated rate.", "r²SCAN+rVV10": ["stays unless it decomposes", "stays unless it decomposes", "stays unless it decomposes"], "rev-vdW-DF2": ["stays unless it decomposes", "stays unless it decomposes", "stays but may not fill its layer"], "optB88-vdW": ["stays unless it decomposes", "stays unless it decomposes", "stays unless it decomposes"]}, "SiO₂": {"r²SCAN+rVV10": ["doesn't stay", "doesn't stay", "doesn't stay"], "rev-vdW-DF2": ["doesn't stay", "doesn't stay", "doesn't stay"], "optB88-vdW": ["doesn't stay", "doesn't stay", "doesn't stay"], "HSE06-D3(BJ)": ["doesn't stay", "doesn't stay", "doesn't stay"], "ωB97M-V": ["doesn't stay", "doesn't stay", "doesn't stay"]}}, "log10_of_the_precursor's_uptake_on_TiN(100)_over_that_on_SiO₂": {"without the inhibitor": {"r²SCAN+rVV10": [6.4, "5.8 to 8.5", "5.7 to 10.0"], "rev-vdW-DF2": ["5.8 to 7.6", "5.7 to 9.6", "3.5 to 11.0"], "optB88-vdW": ["0.0 to 3.7", "2.8 to 6.5", "2.8 to 7.9"], "spread": [6.4, 3.1, 3.1]}}, "at_250_C": {"the inhibitor": "By r²SCAN+rVV10, on TiN(100) the inhibitor stays unless it decomposes, and on SiO₂ it doesn't stay. On TiN(100) the layer's form lasts only if the H that it loses is carried off. On TiN(100) H₂ removes a better-held molecule of the layer in about 10^1 s (C₅H₄N* + H₂ → pyridine + H*, +0.8 eV). What that leaves can differ from the calculated gap. On TiN(100) no rate is given for the layer's loss by heat.", "without the inhibitor": "By r²SCAN+rVV10, on TiN(100) the precursor binds by 2.3 eV and stays, and is assumed to be taken up at every collision, which is an upper limit, as any barrier on its way in is left out. On TiN(100) its bound state already has a bond far longer than in the gas, and so is partly reacted. On SiO₂ the precursor is taken up by reacting (O–H* + Mo(cht)(CO)₃ → O–Mo(CO)₃(cht·H)*), at about 10^-4 s⁻¹, or at about 10^-2 s⁻¹ if that product, which can fall back, is used up at once. On SiO₂ that reaction may have an easier way than the one that is given, so the rate may be too low. Its calculated uptake is at least tenfold faster on TiN(100) by all 3 methods."}}, "run_times": {"about": "Measured hours of all the calculations that this pair draws on, most of which other records share. A card is a GPU.", "programs": ["dft", "dft", "PET-MAD-S 1.6.0", "simple-dftd3 1.7"], "r²SCAN+rVV10": {"core_hours": 1983.34, "card_hours": 2.23}, "rev-vdW-DF2": {"core_hours": 179.69}, "optB88-vdW": {"core_hours": 225.82}, "HSE06-D3(BJ)": {"core_hours": 0.16, "card_hours": 0.07}, "ωB97M-V": {"core_hours": 0.28, "card_hours": 0.17}, "searches, and other runs": {"core_hours": 606.87, "card_hours": 0.26}}}